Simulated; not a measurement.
{"formula": "CeZnAsO", "space_group": "P4/nmm", "property": "band gap", "method": {"name": "HSE06, without phonons or spin–orbit coupling", "program": "dft", "known_error": "We have no test on such magnets, and in our tests on 44 magnetic insulators of 3d metals HSE06 missed the measured gap by 0.7 eV on average."}, "notes": ["The remaining notes are on the crystal's structure and ground state.", "r²SCAN leaves the 4f electron of trivalent Ce at the Fermi level, which can make an insulator a metal. A partly filled 4f shell has several states in r²SCAN, and a calculation can end in one that is up to 0.1 eV per atom above the lowest.", "r²SCAN can give a metal moments that are too large, or that the real one lacks, and can choose the wrong order."], "caution": "The crystal's structure or ground state is in some doubt; see the notes after the results.", "structure": {"origin_choice": 2, "cell": {"a": 4.052, "c": 9.028}, "sites": [["Ce", "2c", 0.25, 0.25, 0.3668], ["Zn", "2a", 0.75, 0.25, 0], ["As", "2c", 0.25, 0.25, 0.8281], ["O", "2b", 0.75, 0.25, 0.5]], "relaxed_in": "r²SCAN", "starting_structure": "a calculated one from the Open Quantum Materials Database"}, "values": {"band_gap_eV": 1.25, "gap_type": "direct", "valence_top_at": "Γ", "conduction_bottom_at": "Γ", "least_direct_gap_eV": 1.25}, "ground_state": {"method": "r²SCAN", "program": "dft", "energy_above_hull_meV_per_atom": 0, "band_gap_eV": 0.0, "magnetic_order": "ferromagnetic", "kind_of_order_is_decided_in_this_method": false}, "notes_on_the_results": {"notes": ["Both edges belong to the majority spin.", "The structure was relaxed as a metal's, since r²SCAN leaves it no gap.", "The remaining notes are on the crystal's structure and ground state.", "The magnetic order is undecided, since the lowest states are too close to rank with confidence.", "A distortion to a lower symmetry shifts atoms by up to 0.02 Å, which is averaged out in the structure that is given.", "The ground state's bands, in r²SCAN, touch or overlap only slightly, and that functional can close a real gap."]}, "run_times": {"this_property": ["HSE06 single point with band energies (8 atoms, 147 k-points, bands at 10 k-points, spin-polarised): 27 min on 16 vCPUs (AMD EPYC)."]}}